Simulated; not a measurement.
{"material": "amorphous SiO₂/largely crystalline HfO₂ with an oxide layer of 50% Mg and 50% Sr, at 10.9×10¹⁴ cations/cm²", "family": "thinner and thicker dipole layers between amorphous silica and largely crystalline hafnia", "design": {"dopant": "Mg", "codopant": "Sr", "share": 50, "cations": 12}, "added_cations_1e14_per_cm2": {"Mg": 5.44, "Sr": 5.44}, "method": "Learned potentials made this structure. NEP89 quenched the two films, and PET-MAD relaxed them, and then, with every mass set to 25 u, melted the middle of the stack at 5000 K, held it at 3200 K for 4.5 ps, cooled it to 1400 K in 9 ps and then to 100 K, and relaxed it. r²SCAN at 500 eV (PAW, Γ point, dipole correction) then relaxed it for up to 12 steps, towards 0.12 eV/Å. Atoms tagged 0 stayed where the potentials put them, and those tagged 2 moved as one body. The undoped stacks' and crystalline oxides' values were calculated beforehand in the DFT code, with the same PAW files. A threshold shift is the vacuum step of a blank, which is the same stack with a layer of HfO₂, less this stack's. The blank's layer has as many cations as this one. What HSE06 adds to the blank is taken from a blank with eight. No cell was tested for whether bonds still join the silica to the hafnia.", "check_against_measurements": "At this dose the method failed its check. With La, Al and Y, mean shifts from the blank were 0.37 V off, where predicting no shift gives 0.29, though the three came out in the measured order. From the stack with no layer, which wasn't the check's zero, they were 0.20 V off. The measured values were interpolated or scaled from other doses, and the other elements and quantities are unchecked at this one. Measured with Mg alone, in other stacks: −0.2 V (Ritzenthaler et al., ICICDT 2015) and −0.5 V (Sato et al., VLSI Symposium 2008), both at unknown doses. Measured with Sr alone, in other stacks: the most negative of five caps of unknown dose (Kirsch et al., Applied Physics Letters, 2008), whose shifts were 0.25 to 0.6 V in size (Sivasubramani et al., VLSI Symposium 2007).", "limits": "There is no silicon channel, gate metal or fixed charge, and the layer was put at the interface by hand. The potentials have no explicit long-range electrostatics. PET-MAD's energies favour large dipoles more than r²SCAN's do, so it probably exaggerates differences between layers. The slab's free faces can set its gap. The melt's height is fixed by an assumed volume for each oxide, which the added thickness mostly repeats.", "note": "This is one small glass. Its step scatters from glass to glass by 0.6 to 1.2 V, depending on the layer, so only the mean of many is a prediction. A state's shares are as the DFT code divides it among the atoms, and another division would give other shares.", "zero_of_the_shifts": "The blank only adds HfO₂ to HfO₂, which should shift nothing, yet its vacuum step lies 0.41 ± 0.05 V from that of the stack with no layer, for an unknown cause. So the zero of these shifts is unsure by about that much, and those from the blank were mostly more negative than the measured ones.", "threshold_shift_of_all_cells_V": {"mean": -1.234, "standard_error": 0.091, "cells": 128, "mean_from_the_stack_with_no_layer": -0.824}, "r2SCAN": {"vacuum_step_hafnia_less_silica_eV": -2.576, "slab_gap_eV": 2.595, "highest_filled_state_shares": {"O": 0.94, "Si": 0.04, "Hf": 0.0, "Mg": 0.0, "Sr": 0.02}, "lowest_empty_state_shares": {"O": 0.4, "Si": 0.0, "Hf": 0.6, "Mg": 0.0, "Sr": 0.0}, "threshold_shift_V": 0.92, "largest_force_left_eV_per_angstrom": 0.083, "dopants": {"Mg": {"effective_coordination_number": 4.46, "oxygen_bond_angstrom": 2.037, "share_of_its_oxygens_on_Si": 0.71, "share_of_its_oxygens_on_Hf": 0.33}, "Sr": {"effective_coordination_number": 4.83, "oxygen_bond_angstrom": 2.531, "share_of_its_oxygens_on_Si": 0.71, "share_of_its_oxygens_on_Hf": 0.33}}, "Si_O_Si_bridges": 38, "oxygens_on_one_Si": 20, "O_O_bonds": 0}, "structure_from_the_learned_potentials": {"cell_angstrom": [10.5, 10.5, 30.0], "elements": "O Si O O Si O O O O O O O Si Si O O Si Si O O Si O O O O O O Si Si O Si Si O Si Si Si O Si O O O Si Si O O O O O Si Si O O Si Si O O O O O O Si O O O O Si O O O O Si O O O O Hf O O Hf O O O O O O O Hf O O O O O O Hf O O O O Hf O O O Hf Hf O O Hf Hf O O O O O O O O Hf O Hf O Hf Hf O Hf O Hf O Hf O Hf Hf O Hf O O Hf O Hf Hf O O Hf O Hf Mg O O O Mg Sr Sr O O O Sr Sr Sr O O O O O Mg Mg Sr O Mg Mg", "tags": "111010100010011100000100100111111011000101011111000100100001010010110010122222112211112221212122112212111122211111121222122221212111212122211211111111111111111111111111", "positions_angstrom": [[2.184, 5.449, 10.205], [0.633, 8.243, 11.162], [0.186, 1.844, 11.629], [10.174, 3.996, 5.431], [5.143, 0.16, 11.45], [6.128, 1.006, 5.909], [4.194, 3.91, 10.74], [4.032, 7.667, 8.532], [0.287, 7.834, 7.747], [8.171, 8.088, 8.097], [0.118, 7.773, 17.046], [9.475, 1.37, 5.822], [5.433, 10.312, 6.803], [3.058, 4.11, 9.704], [9.919, 8.583, 10.091], [8.903, 4.092, 13.798], [9.619, 8.668, 8.497], [2.504, 10.096, 7.065], [2.319, 4.42, 5.81], [2.261, 8.677, 6.263], [0.765, 8.012, 6.202], [6.985, 6.942, 10.206], [1.303, 0.606, 6.692], [10.314, 9.224, 5.592], [7.459, 6.836, 12.907], [5.412, 8.695, 6.486], [7.575, 3.194, 5.733], [1.618, 5.624, 11.693], [9.378, 7.694, 15.951], [5.558, 1.415, 10.408], [6.467, 6.379, 11.635], [6.759, 6.431, 17.022], [10.082, 4.041, 10.035], [4.936, 7.294, 7.228], [3.993, 6.947, 13.237], [0.668, 3.109, 10.809], [6.409, 2.52, 8.035], [6.594, 1.3, 9.097], [6.242, 6.45, 7.675], [1.928, 2.9, 9.834], [8.523, 5.543, 8.655], [7.921, 2.768, 14.211], [10.264, 0.127, 6.476], [8.023, 1.184, 9.727], [1.008, 4.159, 12.141], [6.436, 4.804, 11.897], [5.019, 7.087, 11.963], [4.293, 9.529, 10.585], [9.132, 2.937, 6.14], [0.816, 5.0, 6.063], [6.099, 10.469, 8.286], [8.906, 9.008, 15.167], [6.217, 2.586, 6.41], [9.75, 4.507, 8.529], [0.292, 6.665, 11.728], [9.269, 3.171, 7.744], [0.504, 5.069, 7.661], [4.152, 6.164, 6.352], [0.719, 6.55, 5.499], [2.106, 8.1, 10.483], [3.755, 4.588, 6.582], [2.594, 6.202, 12.819], [2.544, 9.824, 8.657], [3.454, 4.271, 8.146], [8.028, 2.803, 15.836], [7.463, 6.754, 8.668], [4.701, 5.971, 14.332], [6.927, 5.239, 15.947], [3.888, 0.28, 6.662], [4.923, 3.544, 6.084], [3.318, 8.739, 9.577], [9.679, 10.195, 7.939], [9.109, 5.936, 18.868], [2.79, 2.453, 22.549], [0.064, 2.444, 22.744], [4.194, 7.694, 23.039], [2.822, 0.696, 24.5], [8.074, 0.696, 24.5], [10.18, 4.195, 19.017], [1.551, 0.48, 20.345], [0.058, 5.941, 22.748], [8.068, 4.195, 24.515], [6.547, 5.899, 18.595], [6.088, 2.691, 18.911], [1.089, 2.825, 19.474], [3.998, 7.7, 20.895], [9.441, 4.191, 23.039], [2.818, 4.193, 24.509], [0.383, 0.69, 24.559], [8.973, 2.429, 18.916], [2.782, 5.939, 22.552], [6.623, 4.354, 20.777], [8.031, 5.939, 22.554], [7.8, 5.952, 20.465], [8.041, 2.455, 22.554], [0.065, 9.439, 22.74], [6.724, 0.693, 20.403], [1.078, 5.656, 19.351], [1.532, 2.444, 24.131], [8.071, 7.692, 24.504], [1.581, 8.003, 19.997], [5.63, 7.699, 24.569], [5.32, 7.796, 19.066], [10.424, 0.934, 19.295], [0.021, 4.032, 16.977], [5.432, 7.376, 16.937], [4.194, 4.195, 23.039], [6.783, 2.447, 24.136], [5.311, 9.444, 22.747], [9.201, 4.215, 20.866], [9.176, 0.716, 20.944], [8.071, 7.361, 16.931], [9.236, 7.668, 20.84], [3.63, 4.167, 20.702], [1.221, 2.088, 14.741], [0.38, 7.692, 24.564], [5.425, 0.661, 18.708], [5.634, 0.695, 24.561], [9.446, 7.69, 23.036], [5.627, 4.195, 24.568], [7.904, 9.474, 20.386], [4.2, 0.697, 23.035], [2.819, 7.692, 24.506], [6.778, 5.944, 24.139], [5.315, 2.448, 22.746], [7.57, 2.543, 20.419], [5.307, 5.947, 22.753], [2.886, 9.488, 20.463], [2.788, 9.443, 22.551], [2.712, 6.083, 20.38], [10.364, 7.579, 19.036], [9.506, 9.546, 18.988], [1.531, 9.44, 24.131], [3.956, 6.087, 18.85], [8.04, 9.442, 22.552], [2.852, 2.24, 20.289], [0.377, 4.191, 24.565], [9.451, 0.692, 23.034], [6.781, 9.444, 24.133], [4.054, 0.677, 20.94], [6.68, 7.653, 20.606], [1.527, 5.939, 24.135], [4.061, 9.404, 18.837], [1.462, 2.672, 16.561], [6.404, 5.104, 13.921], [6.05, 0.7, 16.881], [6.445, 9.996, 12.131], [0.519, 9.3, 12.315], [5.226, 4.431, 19.398], [2.299, 10.49, 13.399], [3.227, 6.19, 16.33], [4.245, 0.978, 12.511], [3.72, 8.385, 13.909], [6.655, 9.324, 18.768], [8.598, 0.524, 16.464], [6.355, 8.822, 14.179], [5.462, 2.915, 16.27], [0.489, 1.042, 17.39], [3.63, 1.782, 18.56], [6.364, 3.047, 13.816], [3.09, 3.781, 16.496], [8.725, 1.494, 13.678], [8.971, 4.626, 15.829], [9.267, 6.053, 13.138], [8.839, 0.135, 11.596], [9.639, 6.38, 15.027], [10.449, 2.66, 13.4], [5.423, 3.019, 11.818]]}, "structure_after_r2SCAN": {"cell_angstrom": [10.5, 10.5, 30.0], "elements": "O Si O O Si O O O O O O O Si Si O O Si Si O O Si O O O O O O Si Si O Si Si O Si Si Si O Si O O O Si Si O O O O O Si Si O O Si Si O O O O O O Si O O O O Si O O O O Si O O O O Hf O O Hf O O O O O O O Hf O O O O O O Hf O O O O Hf O O O Hf Hf O O Hf Hf O O O O O O O O Hf O Hf O Hf Hf O Hf O Hf O Hf O Hf Hf O Hf O O Hf O Hf Hf O O Hf O Hf Mg O O O Mg Sr Sr O O O Sr Sr Sr O O O O O Mg Mg Sr O Mg Mg", "tags": "111010100010011100000100100111111011000101011111000100100001010010110010122222112211112221212122112212111122211111121222122221212111212122211211111111111111111111111111", "positions_angstrom": [[2.156, 5.424, 10.134], [0.64, 8.188, 11.135], [0.216, 1.768, 11.557], [10.174, 3.996, 5.431], [5.167, 0.116, 11.437], [6.128, 1.006, 5.909], [4.077, 3.848, 10.788], [4.032, 7.667, 8.532], [0.287, 7.834, 7.747], [8.171, 8.088, 8.097], [0.105, 7.766, 16.697], [9.475, 1.37, 5.822], [5.433, 10.312, 6.803], [3.017, 4.072, 9.673], [9.922, 8.574, 10.089], [8.988, 4.01, 13.579], [9.619, 8.668, 8.497], [2.504, 10.096, 7.065], [2.319, 4.42, 5.81], [2.261, 8.677, 6.263], [0.765, 8.012, 6.202], [6.998, 7.046, 10.178], [1.303, 0.606, 6.692], [10.314, 9.224, 5.592], [7.389, 6.78, 12.843], [5.412, 8.695, 6.486], [7.575, 3.194, 5.733], [1.596, 5.564, 11.62], [9.354, 7.667, 15.611], [5.523, 1.387, 10.388], [6.442, 6.387, 11.528], [6.746, 6.401, 16.661], [10.053, 4.026, 10.04], [4.936, 7.294, 7.228], [3.998, 6.809, 13.117], [0.649, 3.049, 10.74], [6.409, 2.52, 8.035], [6.594, 1.3, 9.097], [6.242, 6.45, 7.675], [1.878, 2.872, 9.724], [8.523, 5.543, 8.655], [8.009, 2.717, 14.005], [10.264, 0.127, 6.476], [8.003, 1.212, 9.77], [1.038, 4.086, 12.077], [6.48, 4.796, 11.658], [4.952, 7.012, 11.815], [4.266, 9.509, 10.6], [9.132, 2.937, 6.14], [0.816, 5.0, 6.063], [6.099, 10.469, 8.286], [8.883, 8.974, 14.83], [6.217, 2.586, 6.41], [9.75, 4.507, 8.529], [0.269, 6.598, 11.628], [9.269, 3.171, 7.744], [0.504, 5.069, 7.661], [4.152, 6.164, 6.352], [0.719, 6.55, 5.499], [2.105, 8.061, 10.456], [3.755, 4.588, 6.582], [2.533, 6.172, 12.764], [2.544, 9.824, 8.657], [3.454, 4.271, 8.146], [8.015, 2.796, 15.631], [7.463, 6.754, 8.668], [4.677, 5.719, 14.112], [6.972, 5.188, 15.644], [3.888, 0.28, 6.662], [4.923, 3.544, 6.084], [3.312, 8.73, 9.564], [9.679, 10.195, 7.939], [9.039, 5.831, 18.422], [2.706, 2.389, 22.125], [-0.019, 2.381, 22.319], [4.111, 7.631, 22.615], [2.739, 0.632, 24.076], [7.99, 0.633, 24.076], [10.125, 4.112, 18.622], [1.478, 0.437, 20.024], [-0.026, 5.878, 22.324], [7.984, 4.132, 24.09], [6.481, 5.864, 18.221], [5.911, 2.589, 18.489], [1.032, 2.756, 19.108], [3.929, 7.663, 20.488], [9.357, 4.128, 22.615], [2.734, 4.13, 24.085], [0.3, 0.626, 24.134], [8.896, 2.355, 18.536], [2.698, 5.875, 22.128], [6.529, 4.279, 20.328], [7.948, 5.876, 22.129], [7.73, 5.867, 20.038], [7.957, 2.392, 22.129], [-0.019, 9.376, 22.316], [6.629, 0.624, 19.954], [0.982, 5.596, 19.023], [1.448, 2.38, 23.707], [7.987, 7.629, 24.08], [1.525, 7.948, 19.563], [5.546, 7.636, 24.145], [5.252, 7.744, 18.662], [10.354, 0.858, 18.951], [0.117, 3.896, 16.659], [5.42, 7.342, 16.546], [4.11, 4.132, 22.614], [6.699, 2.384, 23.712], [5.227, 9.38, 22.323], [9.114, 4.156, 20.467], [9.053, 0.65, 20.553], [8.04, 7.366, 16.603], [9.16, 7.576, 20.431], [3.559, 4.106, 20.274], [1.456, 1.974, 14.642], [0.296, 7.629, 24.14], [5.311, 0.568, 18.238], [5.55, 0.632, 24.137], [9.362, 7.627, 22.612], [5.543, 4.132, 24.144], [7.813, 9.41, 19.965], [4.116, 0.634, 22.611], [2.735, 7.629, 24.082], [6.694, 5.881, 23.715], [5.232, 2.384, 22.322], [7.464, 2.464, 19.996], [5.224, 5.884, 22.328], [2.801, 9.432, 20.037], [2.705, 9.379, 22.126], [2.645, 6.038, 19.968], [10.294, 7.496, 18.65], [9.426, 9.471, 18.628], [1.447, 9.376, 23.707], [3.876, 6.068, 18.446], [7.957, 9.379, 22.128], [2.794, 2.174, 19.873], [0.293, 4.128, 24.141], [9.367, 0.628, 22.61], [6.697, 9.381, 23.709], [3.999, 0.622, 20.488], [6.614, 7.591, 20.195], [1.443, 5.876, 23.711], [3.961, 9.335, 18.404], [1.679, 2.541, 16.476], [6.455, 5.045, 13.689], [5.912, 0.588, 16.413], [6.488, 9.935, 12.053], [0.539, 9.202, 12.328], [5.127, 4.378, 18.925], [2.36, 10.342, 13.365], [3.124, 6.184, 15.975], [4.315, 0.863, 12.579], [3.765, 8.193, 13.917], [6.559, 9.28, 18.35], [8.679, 0.505, 16.087], [6.265, 8.89, 14.179], [5.43, 2.877, 15.827], [0.465, 0.907, 17.102], [3.364, 1.639, 18.044], [6.476, 2.971, 13.527], [3.172, 3.829, 16.356], [8.85, 1.408, 13.632], [9.031, 4.579, 15.58], [9.224, 5.967, 12.893], [8.876, 0.044, 11.556], [9.649, 6.321, 14.763], [10.618, 2.571, 13.337], [5.506, 3.023, 11.645]]}, "run_times": ["melt and quench of 2 cells with the learned potential PET-MAD, 64 runs (168 atoms): 3,238 to 5,884 s each on 4 vCPUs (AMD EPYC, Intel Xeon).", "r²SCAN relaxation, 128 runs (168 atoms): 125 to 979 s each on 16 vCPUs (AMD EPYC, Intel Xeon).", "HSE06 single point, 4 runs (168 atoms): 448 to 914 s each on 16 vCPUs (AMD EPYC, Intel Xeon)."]}